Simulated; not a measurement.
{"formula": "Ra2MgB6O12", "space_group": "R-3", "property": "electric field gradients and quadrupole couplings", "method": {"name": "r²SCAN", "program": "dft", "known_error": "In our tests on 74 crystals, 83 quadrupole couplings of various elements lay typically 10% from the measured ones, and within 25% four times in five, though small ones can be far off."}, "notes": ["The gradients are for atoms at rest. Vzz is the tensor's principal value of largest size. A coupling is the size of eQVzz/h, for the isotope's tabulated quadrupole moment Q (Stone, IAEA, INDC(NDS)-0833, 2021). A site's number counts its element's sites in the structure's order.", "We haven't compared a gradient at Ra with measurement, so the known error doesn't cover it.", "The values leave out spin–orbit coupling.", "The remaining notes are on the crystal's structure and ground state.", "Nearly all the compounds of Ra from which the hull is built are copies of like elements' compounds, so a missing competing phase is likelier than usual.", "The gap in r²SCAN is typically 20 to 30% too narrow, by our tests."], "structure": {"cell": {"a": 7.181, "c": 16.823}, "sites": [["Ra", "6c", 0, 0, 0.2135], ["Mg", "3a", 0, 0, 0], ["B", "18f", 0.0596, 0.2229, 0.5891], ["O", "18f", 0.015, 0.7741, 0.078], ["O", "18f", 0.0562, 0.2131, 0.4108]], "relaxed_in": "r²SCAN", "starting_structure": "a guess, made by putting other elements into another crystal's structure, with its cell estimated from like compounds, by learned potentials and a fit to DFT's volumes"}, "values": {"sites": {"Ra": {"Vzz_1e21_V_per_m2": 16.6, "asymmetry": 0.0}, "Mg": {"Vzz_1e21_V_per_m2": -0.49, "asymmetry": 0.0, "isotope": "25Mg", "quadrupole_coupling_size_MHz": 2.38, "highest_NQR_line_MHz": 0.713}, "B": {"Vzz_1e21_V_per_m2": 2.56, "asymmetry": 0.69, "Vzz_axis": "along c", "isotope": "11B", "quadrupole_coupling_size_MHz": 2.51, "highest_NQR_line_MHz": 1.35}, "O1": {"Vzz_1e21_V_per_m2": -6.51, "asymmetry": 0.33, "isotope": "17O", "quadrupole_coupling_size_MHz": 4.03, "highest_NQR_line_MHz": 1.18}, "O2": {"Vzz_1e21_V_per_m2": 7.84, "asymmetry": 0.52, "isotope": "17O", "quadrupole_coupling_size_MHz": 4.86, "highest_NQR_line_MHz": 1.39}}}, "ground_state": {"method": "r²SCAN", "program": "dft", "energy_above_hull_meV_per_atom": 0, "magnetic_order": "none"}, "notes_on_the_results": {"notes": ["By Löwdin's projections, B's p orbital along the axis of Vzz holds 0.53 electrons, and the two across it 0.63 each on average. These counts move charge from anions to cations, so they compare only between sites with like neighbours, and to about 0.03 electron. In our tests an imbalance of under 0.2 electron followed the gradient poorly."]}, "run_times": {"this_property": ["r²SCAN single point with electric field gradients (21 atoms, 162 k-points): 7 s on 16 vCPUs (Intel Xeon).", "r²SCAN single point (21 atoms, 162 k-points): 10 s on 16 vCPUs (Intel Xeon).", "Together these used 4.5 vCPU-minutes."]}}